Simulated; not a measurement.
{"property": "binding of a point defect to a dislocation", "host": "GaP", "host_structure": "zinc-blende", "dislocation": "perfect screw dislocation", "burgers_vector": "1/2⟨110⟩, 3.86 Å long", "line": "⟨110⟩", "form": "glide set, reconstructed with a double period, which in r²SCAN lies 0.04 eV/Å above the lowest form found", "defect": "Au in place of Ga", "series": ["Substitutes for Ga, and its vacancy, at the perfect screw dislocation (glide set) in GaP, by defect", "Au in place of Ga at the dislocations of GaP, by dislocation"], "definition": "The defect's energy in the perfect crystal less that at its best place found at the core, each over the same cell without it, so that a positive value means attraction. The defect is defined by the atoms added and removed, and may take any shape. The main value has the Fermi level at the middle of each method's own gap, and on each side the charge that HSE06 makes stable there, among those found. The cores' own bands keep their filling.", "cell": "A periodic cell of 576 atoms, 15.4 Å long along the line, has two straight dislocations of opposite sign. Each lies 19 Å from the nearest other, and the cell was strained to cancel its mean stress, except along the line. They were begun undissociated, and the cell is too small for widely split partials. One dislocation takes the defect.", "method": "Plane-wave PAW DFT in our DFT code, at 0 K, with no vibrations or spin–orbit coupling. Every run has a cutoff of 330 eV (the middle of its fade, and below the program's default for many elements) and Gaussian smearing of 0.01 eV. r²SCAN relaxed the structures, at its own lattice. The values in HSE06 and a dielectric-dependent r²SCAN hybrid (10.7% exact exchange, which is 1/ε∞ in r²SCAN) are single points on those. Each supercell's energy follows our DFT code's search for lower electronic states, magnetic ones included. The reference is a perfect supercell of 576 atoms with the same length along the line. Forces are under 0.02 eV/Å, at the k-point (¼, ¼, ¼). Charged cells have Kumagai and Oba's correction, with r²SCAN's static permittivity (a mean of 11.4), and the two cells are aligned by the potential at the atoms farthest from the cores. A charge counts only where our own test finds its carriers bound to the defect, and not spread through the cell or along a core. A carrier that only a hybrid's own relaxation would trap is missed.", "search": "At the core the learned potential PET-MAD made 63 relaxations, from unlike sites and from random leaps. At each charge of the main search another learned potential relaxed 43 starts. DFT relaxed 36 structures: the lowest of those and some sites picked for their strain or bonding, and at other charges its own lowest and some with a bond opened. The perfect crystal was searched likewise, with 8 in DFT.", "known_errors": "This kind of calculation missed its small check against measurements. In Si, r²SCAN binds neutral O 44% and neutral B 90% more strongly than measured, and neutral Au 53% more weakly, though measurements average over sites. A weaker check of sites, mostly against images of nitride alloys, passed with 9 of 10: in eight cases in GaN, AlN and diamond (four from one experiment) r²SCAN puts the solute on the observed side of the core, as its size alone would, and in GaN it picks the dislocation that gathers more Al, but not the one that gathers more Mg. Binding energies in other hosts, and the charge levels, are unchecked. In 15 repeats, a cell with 1.8 times the atoms changed r²SCAN's binding by 0.025 eV (3%) on average, and by up to 0.08 eV (20%) for a charged dopant in GaAs. In 5, a longer line changed it by 0.016 eV (1%) on average. In 29 random cases, two searches from different seeds, one twice as wide and neither with exchanges of atoms, gave main values within 0.05 eV in 25. For a vacancy and an interstitial in SiC they differed by 0.6 and 0.7 eV (19 and 66%). In 6 cases the energy at some charge differed by over 0.1 eV, so the other charges and the levels are less sure. On 67 bindings in 14 semiconductors, r²SCAN in VASP differed by 0.024 eV (2%) on average, and at most by 0.18 eV (43%), for Cu in InP. That leaves out five in which VASP ended in another spin state, and those in which it gave no value. In 58 tests of r²SCAN, PBEsol and RPBE on small cells, these settings gave forces within 0.5% of those at 600 eV with the default cores.", "charge": {"at_the_core": -1, "in_the_perfect_crystal": -2}, "binding_energy_eV": {"r²SCAN": 1.02, "HSE06": 1.06, "dielectric-dependent r²SCAN hybrid": 1.06}, "agreement": "All find attraction. They span 0.04 eV, or 4% of their mean size.", "by_charge": {"+2": {"r²SCAN at the core": "4 P at 2.41–2.50 Å, 0.0 μB, but not stable while the clean core is neutral, so the core itself may hold these carriers", "r²SCAN in the perfect crystal": "4 P at 2.40–2.41 Å, 0.0 μB, and metastable, as freeing carriers to a band gains 0.15 eV"}, "+1": {"r²SCAN at the core": "3 P at 2.31–2.38 Å, 1.0 μB", "r²SCAN in the perfect crystal": "4 P at 2.41–2.42 Å, 3.0 μB", "binding_eV": {"r²SCAN": 1.63, "HSE06": 2.07}}, "0": {"r²SCAN at the core": "4 P at 2.40–2.49 Å, 0.0 μB", "r²SCAN in the perfect crystal": "4 P at 2.40–2.41 Å, 0.0 μB", "binding_eV": {"r²SCAN": 1.49, "HSE06": 1.59}}, "−1": {"r²SCAN at the core": "4 P at 2.40–2.51 Å, 1.0 μB", "r²SCAN in the perfect crystal": "4 P at 2.40–2.41 Å, 1.0 μB", "binding_eV": {"r²SCAN": 1.14, "HSE06": 1.18}}, "−2": {"r²SCAN at the core": "3 P at 2.31–2.37 Å, 0.0 μB", "r²SCAN in the perfect crystal": "4 P at 2.40 Å, 0.0 μB", "binding_eV": {"r²SCAN": 0.8, "HSE06": 0.81}}}, "charge_levels": {"about": "Transitions between the charges that count, in eV above the perfect crystal's valence edge, so with no shallow, hydrogen-like ones. HSE06 has only the charges that r²SCAN makes stable, or nearly so, in or near its gap, at the core or in the crystal. The core's are given only within the window in which the clean core stays neutral, as judged by the clean array's bands and by opening a bond to trap two carriers. Here it's narrowed by a deeper trap, which separate runs found by relaxing a guest's charged form without the guest.", "r²SCAN": {"crystal's_gap": 1.85, "in_the_perfect_crystal": {"+1/0": 0.07, "0/−1": 0.4, "−1/−2": 0.81}, "window": [0.16, 1.29], "at_the_core": {"+1/0": 0.21, "0/−1": 0.75, "−1/−2": 1.14}, "binding_eV_with_the_Fermi_level_at_the_window's_ends": [1.57, 0.8]}, "HSE06": {"crystal's_gap": 2.23, "in_the_perfect_crystal": {"+1/0": 0.13, "0/−1": 0.55, "−1/−2": 1.0}, "window": [0.4, 1.68], "at_the_core": {"+1/0": 0.61, "0/−1": 0.96, "−1/−2": 1.37}, "binding_eV_with_the_Fermi_level_at_the_window's_ends": [1.81, 0.81]}}, "by_place": {"about": "r²SCAN's binding at each unlike place that it relaxed, with the charge 0 there and in the perfect crystal.", "columns": ["x from the core's middle (Å)", "y", "the clean site's volume (% over the crystal's)", "nearest atoms", "binding (eV)"], "rows": [[2.6, 0.5, 6.1, "4 P at 2.40–2.49 Å", 1.49], [0.4, -2.6, 6.3, "4 P at 2.40–2.49 Å", 1.46], [-1.3, 0.9, 8.1, "3 P at 2.31–2.36 Å", 1.38], [-1.3, 0.9, 8.3, "3 P at 2.31–2.36 Å", 1.38], [2.3, 0.4, 6.1, "4 P at 2.39–2.57 Å", 0.95], [0.4, -2.3, 6.3, "4 P at 2.39–2.55 Å", 0.94], [-3.0, -2.4, 2.1, "4 P at 2.37–2.47 Å", 0.79], [-4.3, 0.7, -3.0, "4 P at 2.39–2.44 Å", 0.46], [9.3, -8.9, 0.2, "4 P at 2.40–2.41 Å", 0.05, "between the dislocations"]]}, "structures_in_r²SCAN": {"about": "Of the main states. Atoms are given in Å from the guest, with z along the line, and at the core y normal to {111}. The crystal's nearest neighbours are 2.36 Å apart. A Löwdin charge depends on its basis, and suits only a comparison of the two places.", "clean_core": {"period_ang": 7.71, "in_7.71_ang_of_line": {"rings_of_3_4_5_or_7_atoms": {"5": 4, "7": 8}, "atoms_without_their_four_usual_neighbours": {"Ga bonded to 1 Ga and 3 P": 2, "P bonded to 3 Ga and 1 P": 2}}, "shortest_and_longest_bonds_ang": {"Ga–P": [2.3, 2.52], "P–P": [2.3, 2.3], "Ga–Ga": [2.62, 2.62]}, "least_and_greatest_bond_angle_deg": [91, 127]}, "at_the_core": {"ang_from_the_core's_middle": 2.6, "clean_site's_Voronoi_volume_percent_over_the_crystal's": 6.1, "clean_site's_neighbours": {"P": 4}, "electron's_potential_energy_at_the_clean_site_over_the_far_atoms'_eV": -0.2, "nearest_atoms": "4 P at 2.40–2.51 Å", "ang_off_its_site": 0.05, "host_atoms_that_moved_over_0.3_bonds": 0, "Lowdin_charge_e": 0.71, "moment_added_to_the_cell_muB": 1.0, "guest's_Hirshfeld_moment_muB": 0.23, "charge_correction_eV": 0.07, "atoms": ["Au 0.00 0.00 0.00", "P 1.15 -0.66 2.00", "P 1.28 -0.88 -1.87", "P -2.05 -0.81 -1.13", "P -0.15 2.36 0.85", "Ga -1.27 3.19 -0.97", "Ga -3.60 0.23 0.33", "Ga 0.12 0.04 -3.64", "Ga 1.21 -3.01 1.66", "Ga 3.40 0.04 -1.74", "Ga -2.11 -3.11 -0.72", "Ga 2.06 3.17 0.63", "P -0.09 2.37 -3.06", "Ga 3.36 0.08 2.13", "Ga 0.16 0.10 4.05", "P -2.05 -0.84 -3.39", "Ga 1.28 -3.17 -2.23", "P -1.03 -3.74 1.36"]}, "in_the_perfect_crystal": {"nearest_atoms": "4 P at 2.40 Å", "ang_off_its_site": 0.01, "host_atoms_that_moved_over_0.3_bonds": 0, "Lowdin_charge_e": 0.7, "moment_added_to_the_cell_muB": 0.0, "charge_correction_eV": 0.27, "atoms": ["Au 0.00 0.00 0.00", "P 1.14 -0.80 1.95", "P -2.26 -0.80 0.00", "P 0.00 2.40 0.00", "P 1.14 -0.80 -1.95", "Ga 0.04 -0.03 3.83", "Ga 0.04 -0.03 -3.83", "Ga -3.34 -0.03 1.89", "Ga -1.08 3.16 1.89", "Ga -3.34 -0.03 -1.89", "Ga -1.08 3.16 -1.89", "Ga 2.18 3.16 0.00", "Ga -2.25 -3.11 0.00", "Ga 3.31 -0.03 1.95", "Ga 1.13 -3.11 1.95", "Ga 3.31 -0.03 -1.95", "Ga 1.13 -3.11 -1.95"]}}, "run_times": ["r²SCAN relaxation of the host alone in the dipole's cell, with a search for lower electronic states, in our DFT code (576 atoms): 46 s on one H200.", "a search of a defect's sites and shapes, with the learned potential PET-MAD, 2 runs (576 atoms): 190 to 312 s each on 16 vCPUs (AMD EPYC, AMD EPYC 9755).", "r²SCAN relaxation of the defect in the dipole's cell, with a search for lower electronic states, in our DFT code, 36 runs (576 atoms): 57 to 350 s each on one H100.", "relaxations with a learned potential, and not DFT, 10 runs (576 atoms): 3 to 10 s each on one shared H100.", "r²SCAN relaxation of the host after the guest has left, in the dipole's cell, with a search for lower electronic states, in our DFT code, 4 runs (576 atoms): 48 to 52 s each on one H100.", "HSE06 single point of the defect in the dipole's cell, with a search for lower electronic states, in our DFT code, 5 runs (576 atoms): 106 to 157 s each on one H100.", "HSE06 single point of the host alone in the dipole's cell, with a search for lower electronic states, in our DFT code (576 atoms): 79 s on one H200.", "r²SCAN relaxation of carriers that the clean core traps, in the dipole's cell, with a search for lower electronic states, in our DFT code, 4 runs (576 atoms): 43 to 82 s each on one H200.", "HSE06 single point of carriers that the clean core traps, in the dipole's cell, with a search for lower electronic states, in our DFT code (576 atoms): 101 s on one H100.", "HSE06 single point of carriers that the clean core traps, in the dipole's cell, with a search for lower electronic states, in our DFT code, 2 runs (576 atoms): 78 to 92 s each on one H200.", "dielectric-dependent r²SCAN hybrid single point of the defect in the dipole's cell, with a search for lower electronic states, in our DFT code (576 atoms): 142 s on one H100.", "dielectric-dependent r²SCAN hybrid single point of the host alone in the dipole's cell, with a search for lower electronic states, in our DFT code (576 atoms): 114 s on one H200.", "r²SCAN relaxation of the host alone in the perfect supercell, with a search for lower electronic states, in our DFT code (576 atoms): 35 s on one H200.", "r²SCAN relaxation of the defect in the perfect supercell, with a search for lower electronic states, in our DFT code, 8 runs (576 atoms): 53 to 349 s each on one H100.", "HSE06 single point of the defect in the perfect supercell, with a search for lower electronic states, in our DFT code, 5 runs (576 atoms): 109 to 2,693 s each on one H100.", "HSE06 single point of the host alone in the perfect supercell, with a search for lower electronic states, in our DFT code (576 atoms): 79 s on one H200.", "dielectric-dependent r²SCAN hybrid single point of the defect in the perfect supercell, with a search for lower electronic states, in our DFT code (576 atoms): 132 s on one H100.", "dielectric-dependent r²SCAN hybrid single point of the host alone in the perfect supercell, with a search for lower electronic states, in our DFT code (576 atoms): 112 s on one H200."]}